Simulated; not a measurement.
{"formula": "Sr2AgAl4Ge3", "space_group": "P-4m2", "property": "relaxed structure and formation energy", "method": {"name": "r²SCAN", "program": "dft", "known_error": "On alloys and other crystals with few anions or none in our tests, it missed measured formation enthalpies by 0.05 eV per atom and volumes by 1.5% on average. Its competing phases and elements may have used any of our builds. Put on one zero, their energies agreed within 0.13 meV per atom in nine of ten, but about one magnetic run in fifty ended in another state."}, "notes": ["A learned potential took the relaxation's first steps, and DFT finished it. No distortion of lower symmetry was looked for, except any that an order of spins or orbitals brings, so the crystal may be unstable against one.", "The hull is built from a list of measured and predicted phases of these elements, in the same method. Most of those were relaxed by a learned potential and then loosely by DFT, which in a few left the potential's cell as it was.", "In our tests the cohesive energies of 22 transition metals missed by 0.4 eV per atom on average, and a compound carries its elements' errors in proportion.", "The states at the Fermi level are averaged over about 0.1 eV.", "A label such as Al1 counts that element's sites, in the structure's order.", "The formation energy is relative to fcc Sr (ferromagnetic in r²SCAN, unlike the real metal; the moments lower that metal by about 8 meV per Sr atom), fcc Ag, fcc Al and diamond Ge.", "Our list of phases has no other structure of this formula, so none was compared."], "values": {"formation_energy_eV_per_atom": -0.325, "energy_above_hull_meV_per_atom": 122, "cohesive_energy_eV_per_atom": 3.57, "band_gap_eV": 0.0, "states_at_fermi_level_per_eV_per_atom": 0.28, "unenhanced_sommerfeld_coefficient_mJ_per_K2_per_mol_of_atoms": 0.67, "density_g_per_cm3": 4.67, "volume_Å3_per_atom": 21.63, "magnetic_order": "none", "dimensions_of_bonding": 3, "is_polar": false, "nearest_neighbours_Å": {"Al–Ge": 2.59, "Ag–Al": 2.62, "Sr–Ag": 3.41}, "neighbours": {"Sr": "2 Ag at 3.41 Å, 6 Ge (2 at 3.41 and 4 at 3.50 Å) and 8 Al (4 at 3.45 and 4 at 3.51 Å) [1 more Ge at 3.99 Å]", "Ag": "4 Al at 2.62 Å, 4 Ge at 3.22 Å and 4 Sr at 3.41 Å", "Al1 and Al2": "4 Ge at 2.63 Å, 4 Al at 3.22 Å and 4 Sr at 3.51 Å", "Al3": "3 Ge (1 at 2.59 and 2 at 2.62 Å), 2 Ag at 2.62 Å and 4 Sr at 3.45 Å", "Ge1": "4 Al at 2.62 Å, 4 Ag at 3.22 Å and 4 Sr at 3.41 Å [distorted cuboctahedron]", "Ge2": "5 Al (1 at 2.59 and 4 at 2.63 Å) and 4 Sr at 3.50 Å [1 more Sr at 3.99 Å]"}, "lowest_mixture_of_other_formulas": [{"formula": "SrAl2Ge2", "space_group": "P-3m1", "share_of_atoms": 0.667, "formation_energy_eV_per_atom": -0.489, "structure_is_from": "the Materials Project"}, {"formula": "SrAg2Al3", "space_group": "P6/mmm", "share_of_atoms": 0.267, "formation_energy_eV_per_atom": -0.302, "structure_is_from": "Alexandria"}, {"formula": "Sr2AgGe3", "space_group": "Fmmm", "share_of_atoms": 0.067, "formation_energy_eV_per_atom": -0.6, "structure_is_from": "OQMD"}], "energy_above_that_mixture_meV_per_atom": 122}, "structure": {"cell": {"a": 4.557, "c": 10.418}, "sites": [["Sr", "2g", 0, 0.5, 0.2432], ["Ag", "1a", 0, 0, 0], ["Al", "1c", 0.5, 0.5, 0.5], ["Al", "1d", 0, 0, 0.5], ["Al", "2g", 0, 0.5, 0.8757], ["Ge", "1b", 0.5, 0.5, 0], ["Ge", "2g", 0, 0.5, 0.6266]], "relaxed_in": "r²SCAN", "before_relaxation": {"source": "a calculated one from the Alexandria database", "space_group": "P-4m2", "cell": {"a": 4.594, "c": 10.496}, "sites": [["Sr", "2g", 0, 0.5, 0.2434], ["Ag", "1a", 0, 0, 0], ["Al", "1c", 0.5, 0.5, 0.5], ["Al", "1d", 0, 0, 0.5], ["Al", "2g", 0, 0.5, 0.8767], ["Ge", "1b", 0.5, 0.5, 0], ["Ge", "2g", 0, 0.5, 0.6282]]}}, "notes_on_the_results": {"notes": ["No moments survive from a start with parallel spins."]}, "run_times": {"relaxation_and_ground_state": ["The learned potential PET-MAD, first guess at the structure, which DFT may not use (10 atoms): 12 s on 4 vCPUs (AMD EPYC).", "r²SCAN single point, 4 runs (10 atoms): from 25 s (144 k-points, light settings) to 44 s (75 k-points, spin-polarised) on 4 vCPUs (Intel Xeon), summing to 2.3 min.", "r²SCAN relaxation (10 atoms, 192 k-points, 5 steps): 17 s on 16 vCPUs (Intel Xeon).", "r²SCAN single point with band energies (10 atoms, 196 k-points, bands at 121 k-points): 11 s on 16 vCPUs (Intel Xeon).", "Together these used 17 vCPU-minutes."]}}